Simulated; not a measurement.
{"formula": "Cu2GaAlSe2S2", "space_group": "C2", "property": "Seebeck coefficient against doping and temperature", "of": {"carriers": "electrons"}, "method": {"name": "Boltzmann equation at a constant relaxation time, on HSE06's bands with spin–orbit coupling, as our own script fitted them to its levels and r²SCAN's", "program": "The DFT code and BoltzTraP2 26.3.1", "known_error": "In our only tests with gaps over 1 eV in r²SCAN, on three oxides and TiCoSb, whose gaps reach 2.2 eV, it fell short of all 14 measured coefficients, typically by a third."}, "notes": ["BoltzTraP2 interpolated the bands from 446 k-points that symmetry leaves distinct, and misses further points near the edges by about 2 meV.", "Each mass is that of one parabolic band with as many electrons and the same conductivity or Seebeck coefficient.", "The values without an axis are for grains of all orientations side by side. In so low a symmetry the axes are the conductivity's principal ones, which are found anew at each doping and temperature.", "While one sign of carrier conducts, the coefficient depends on how the relaxation time changes with energy, and not on its length. The second set of values has scattering in proportion to the density of states, which in doped crystals missed measurements by more, nearly always falling short, and sometimes had the wrong sign.", "Doping only moves the Fermi level in the static crystal's bands, which is crude at 10²¹ per cm³. Phonon drag and polarons are left out, and whether the crystal can be so doped or so heated isn't calculated.", "The remaining notes are on the crystal's structure and ground state.", "r²SCAN puts Cu's and Ag's filled d levels too high, so such a compound's gap is typically 0.6 to 1.1 eV too narrow, and can close."], "caution": "Some of these results are doubtful; see the notes after them.", "structure": {"cell": {"a": 7.705, "b": 10.788, "c": 5.462, "beta": 135.1}, "sites": [["Cu", "2a", 0, 0, 0], ["Cu", "2b", 0, 0.2795, 0.5], ["Ga", "2a", 0, 0.5131, 0], ["Al", "2b", 0, 0.7711, 0.5], ["Se", "4c", 0.2442, 0.1417, 0.9971], ["S", "4c", 0.249, 0.8897, 0.5072]], "relaxed_in": "r²SCAN", "starting_structure": "a calculated one from the Materials Project"}, "values": {"net_doping_per_cm3": [1e+18, 1e+19, 1e+20, 1e+21], "seebeck_coefficient_microvolt_per_K": {"300 K": [-283, -114, -31, null], "600 K": [-375, -189, -64, null], "900 K": [-434, -244, -104, null]}, "seebeck_coefficient_with_scattering_by_density_of_states_microvolt_per_K": {"300 K": [-232, -75, -8, null], "600 K": [-319, -136, -16, null], "900 K": [-370, -180, -30, null]}, "seebeck_coefficient_by_axis_microvolt_per_K": {"best conducting": {"300 K": [-284, -114, -32, null], "600 K": [-376, -190, -67, null], "900 K": [-437, -246, -108, null]}, "second": {"300 K": [-283, -114, -30, null], "600 K": [-374, -188, -62, null], "900 K": [-432, -241, -99, null]}, "third": {"300 K": [-283, -114, -30, null], "600 K": [-375, -188, -64, null], "900 K": [-434, -243, -104, null]}}, "conductivity_over_relaxation_time_1e18_per_ohm_m_s": {"300 K": [0.14, 1.3, 9.9, null], "600 K": [0.13, 1.2, 9.6, null], "900 K": [0.12, 1.1, 9.1, null]}, "conductivity_over_relaxation_time_by_axis_1e18_per_ohm_m_s": {"best conducting": {"300 K": [0.14, 1.4, 11, null], "600 K": [0.13, 1.3, 10, null], "900 K": [0.12, 1.2, 9.8, null]}, "second": {"300 K": [0.14, 1.3, 9.7, null], "600 K": [0.13, 1.2, 9.4, null], "900 K": [0.12, 1.1, 8.8, null]}, "third": {"300 K": [0.13, 1.3, 9.5, null], "600 K": [0.12, 1.2, 9.2, null], "900 K": [0.11, 1.1, 8.7, null]}}, "fermi_level_above_the_conduction_band_bottom_eV": {"300 K": [-0.02, 0.08, 0.34, null], "600 K": [-0.09, 0.05, 0.32, null], "900 K": [-0.2, 0.0, 0.3, null]}, "conductivity_mass_in_electron_masses": {"300 K": [0.2, 0.21, 0.28, null], "600 K": [0.22, 0.23, 0.29, null], "900 K": [0.24, 0.25, 0.31, null]}, "seebeck_mass_in_electron_masses": {"300 K": [0.19, 0.2, 0.22, null], "600 K": [0.2, 0.2, 0.24, null], "900 K": [0.21, 0.21, 0.27, null]}, "highest_power_factor_over_relaxation_time_1e10_W_per_m_K2_s": {"300 K": 1.7, "600 K": 6.2, "900 K": 16}, "doping_at_that_power_factor_per_cm3": {"300 K": 7e+18, "600 K": 3e+20, "900 K": 3e+20}, "seebeck_coefficient_at_that_power_factor_microvolt_per_K": {"300 K": -135, "600 K": -57, "900 K": -88}, "with_a_coefficient_of_at_least_100_microvolt_per_K": {"highest_power_factor_over_relaxation_time_1e10_W_per_m_K2_s": {"600 K": 4.7, "900 K": 10}, "doping_at_that_power_factor_per_cm3": {"600 K": 2e+19, "900 K": 1e+20}, "seebeck_coefficient_at_that_power_factor_microvolt_per_K": {"600 K": -134, "900 K": -100}}, "gap_of_these_bands_eV": 2.16}, "ground_state": {"method": "r²SCAN", "program": "dft", "energy_above_hull_meV_per_atom": 30, "magnetic_order": "none"}, "notes_on_the_results": {"notes": ["The bands are r²SCAN's, corrected by a fit to HSE06's own levels at 44 k-points. Near the edges the fit misses a point that is left out of it by about 6 meV, on average.", "The bands have a gap of 2.16 eV, against a gap of 1.33 eV in r²SCAN with spin–orbit coupling.", "Within 0.3 eV of their bottom, the conduction bands have minima at Γ (one valley).", "A null Seebeck coefficient at one doping is where the Fermi level would lie over 0.5 eV beyond the gap, which wasn't calculated.", "The highest power factor is sought among the dopings of 10¹⁷ to 10²¹ per cm³ that give the coefficient the carriers' own sign, and leave the Fermi level within 0.5 eV of the gap. At 600 and 900 K it is still rising at one of those limits. At 600 and 900 K its coefficient is under 100 μV/K in size, so the carriers' own conduction of heat would leave a poor thermoelectric."]}, "run_times": {"this_property": ["r²SCAN+SOC single point with band energies, 8 runs (8 atoms, 75 k-points): from 11 s (bands at 5 k-points) to 32 s (bands at 133 k-points) on 16 vCPUs (AMD EPYC), summing to 2.6 min.", "Gaussian-process model of a hybrid's correction to the bands, 3 runs: 2 to 4 s each on 4 vCPUs (Intel Xeon), summing to 9 s.", "HSE06+SOC single point with band energies, 2 runs (8 atoms, 3×3×3 k-mesh, light settings): 83 s (bands at 15 k-points) and 1.7 min (bands at 19 k-points) on 16 vCPUs (AMD EPYC).", "BoltzTraP2, band interpolation and Boltzmann transport (8 atoms, 12 bands, 446 irreducible k-points): 29 s on 4 vCPUs (Intel Xeon).", "BoltzTraP2, band interpolation and search for valleys (8 atoms, 12 bands, 446 irreducible k-points): 27 s on 4 vCPUs (Intel Xeon).", "Together these used 96 vCPU-minutes."]}}